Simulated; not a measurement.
{"formula": "SrRhGa2", "space_group": "R-3m", "property": "Bader charges", "method": {"name": "r²SCAN, with Bader's analysis of the density", "program": "our DFT code", "known_error": "In our tests on over 100 crystals, our DFT code's and VASP's mean charges of an element differed by 0.01 e in the median, and by about 0.3 e at most, in perchlorates, where our DFT code's match a calculation with all the electrons."}, "notes": ["A Bader charge is not an oxidation state: in a salt it's usually smaller, and in an alloy it also counts how the atoms share the space.", "Our own script averages the atoms' charges, and gives any maximum of the density on a bond between two like atoms of a non-metal or metalloid to those atoms.", "Electrons between the atoms, as in an electride, count as an atom's unless the density has a maximum there."], "caution": "The crystal's structure or ground state is in some doubt; see the notes after the results.", "values": {"mean_charges_e": {"Sr": 1.39, "Rh": -1.22, "Ga": -0.08}, "mean_basin_volumes_Å3": {"Sr": 20.6, "Rh": 26.7, "Ga": 20.3}}, "structure": {"cell": {"a": 4.273, "c": 16.661}, "sites": [["Sr", "3a", 0, 0, 0], ["Rh", "3b", 0, 0, 0.5], ["Ga", "6c", 0, 0, 0.2006]], "relaxed_in": "r²SCAN", "starting_structure": "a calculated one from the Alexandria database"}, "ground_state": {"method": "r²SCAN", "program": "our DFT code", "energy_above_hull_meV_per_atom": 67, "magnetic_order": "none"}, "notes_on_the_results": {"notes": ["The remaining notes are on the crystal's structure and ground state.", "Another structure of this formula, one built by analogy with a form of SrRhIn₂, in space group Cmcm, lies 11 meV per atom below the crystal."]}, "run_times": {"this_property": ["Our DFT code, r²SCAN single point with Bader charges (4 atoms, 2,560 k-points): 18 s on 4 vCPUs (Intel Xeon)."]}}